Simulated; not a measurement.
{"formula": "Sr2Mg4Sn3Bi", "space_group": "P-4m2", "property": "electric field gradients and quadrupole couplings", "method": {"name": "r²SCAN", "program": "dft", "known_error": "In our tests on 74 crystals, 83 quadrupole couplings of various elements lay typically 10% from the measured ones, and within 25% four times in five, though small ones can be far off."}, "notes": ["The gradients are for atoms at rest. Vzz is the tensor's principal value of largest size. A coupling is the size of eQVzz/h, for the isotope's tabulated quadrupole moment Q (Stone, IAEA, INDC(NDS)-0833, 2021, and for Bi arXiv:2503.19488). A site's number counts its element's sites in the structure's order. The gradients are calculated with harder PAW data than usual, which can change the gradients at elements other than Bi by about a tenth.", "Spin–orbit coupling is left out, which can move the gradients at and beside Sn and Bi. In our tests it moved some heavy elements' by next to nothing, and Bi's in Bi₂Se₃ by over half."], "caution": "Some of these results are doubtful; see the notes after them.", "structure": {"cell": {"a": 4.905, "c": 11.948}, "sites": [["Sr", "2g", 0, 0.5, 0.2508], ["Mg", "1a", 0, 0, 0], ["Mg", "1b", 0.5, 0.5, 0], ["Mg", "2g", 0, 0.5, 0.6349], ["Sn", "1c", 0.5, 0.5, 0.5], ["Sn", "2g", 0, 0.5, 0.8642], ["Bi", "1d", 0, 0, 0.5]], "relaxed_in": "r²SCAN", "starting_structure": "a calculated one from the Alexandria database"}, "values": {"sites": {"Sr": {"Vzz_1e21_V_per_m2": 2.22, "asymmetry": 0.4, "isotope": "87Sr", "quadrupole_coupling_size_MHz": 16.4, "highest_NQR_line_MHz": 2.7}, "Mg1": {"Vzz_1e21_V_per_m2": -0.08, "asymmetry": 0.0, "isotope": "25Mg", "quadrupole_coupling_size_MHz": 0.364, "highest_NQR_line_MHz": 0.109}, "Mg2": {"Vzz_1e21_V_per_m2": -0.13, "asymmetry": 0.0, "isotope": "25Mg", "quadrupole_coupling_size_MHz": 0.602, "highest_NQR_line_MHz": 0.18}, "Mg3": {"Vzz_1e21_V_per_m2": -1.4, "asymmetry": 0.51, "isotope": "25Mg", "quadrupole_coupling_size_MHz": 6.73, "highest_NQR_line_MHz": 1.93}, "Sn1": {"Vzz_1e21_V_per_m2": -24.2, "asymmetry": 0.0}, "Sn2": {"Vzz_1e21_V_per_m2": null}, "Bi": {"Vzz_1e21_V_per_m2": -47.7, "asymmetry": 0.0, "Vzz_axis": "along c", "isotope": "209Bi", "quadrupole_coupling_size_MHz": 486, "highest_NQR_line_MHz": 81.1}}}, "ground_state": {"method": "r²SCAN", "program": "dft", "energy_above_hull_meV_per_atom": 75, "magnetic_order": "none"}, "notes_on_the_results": {"notes": ["In 10²¹ V/m², Vzz comes out as −0.17 (asymmetry 0.22) at Sn2. That isn't given as a value, since it changes much with the k-points.", "By Löwdin's projections, Bi's p orbital along the axis of Vzz holds 1.51 electrons, and the two across it 1.21 each on average. These counts move charge from anions to cations, so they compare only between sites with like neighbours, and to about 0.03 electron. In our tests such counts followed large changes of a gradient, but not always those of about 10%.", "At Sr, Mg1, Mg2, Mg3 and Sn1, a coarser mesh of k-points may change the gradient by up to a quarter, or by 0.04 × 10²¹ V/m² where it is small."]}, "run_times": {"this_property": ["r²SCAN single point with electric field gradients, 2 runs (10 atoms, 800 eV cutoff): 39 s (648 k-points) and 83 s (1,440 k-points) on 16 vCPUs (AMD EPYC).", "r²SCAN single point (10 atoms, 294 k-points): 39 s on 4 vCPUs (AMD EPYC).", "Together these used 35 vCPU-minutes."]}}